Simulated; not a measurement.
{"material": "Pm-3m NbO(100) on Fm-3m LuS(100)", "family": "joints between two conductors", "design": {"substrate": "LuS", "film": "NbO", "fit": 1}, "method": "One abrupt interface between two stoichiometric slabs in vacuum, at 0 K, with the film strained to the substrate. Indices are on the axes of each space group's standard setting. Each crystal was relaxed beforehand in r²SCAN+rVV10 in VASP. The learned potential PET-MAD ranked its faces and endings, and with D3 chose the arrangement, and but for magnetic metals and some other magnets set the film's thinning and inner displacements and each slab's far face, which DFT holds as they are. r²SCAN+rVV10 in our DFT code (PAW, 480 eV, dipole correction) relaxed up to 6 Å on each side of the interface, and the same atoms of each slab alone, for up to three pairs of endings. The values are those of the pair with the highest work of separation less the cost of its two cuts, which is the potential's less what the bare slabs gain in DFT.", "check_against_measurements": {"summary": "The works were compared with published values for 30 pairs. The 6 pairs of solid elements, whose values rest on estimated surface energies, were 0.27 J/m² off (root mean square), but the 24 of a metal on a carbide, nitride or boride, mostly measured as liquid drops and then raised by 28% (the median by which the solid metals' calculated surface energies exceed their liquids' measured surface tensions), were 1.3 J/m² too high on average, and their differences hardly beat predicting none (1.15 against 1.26 J/m²). The work functions of 41 faces, nearly all of elements, were 0.31 eV off, and 0.11 eV too low on average. Works between other compounds, and the distance, are unchecked. About a fifth of the library was added after this comparison: most of its magnets, ordered alloys and semimetals, every crystal of over 24 atoms, and those with Pr, Nd or a noble gas.", "properties": {"work of separation": {"bar": "missed, with an error in a change of 1.18 J/m², against a bar of 0.45 and 1.44 for predicting no change", "least_change_taken_as_resolved": "1.45 J/m²"}, "contact potential": {"bar": "missed, with an error in a change of 0.41 eV, against a bar of 0.30 and 0.82 for predicting no change", "least_change_taken_as_resolved": "0.45 eV"}}}, "warnings": ["The 4f electrons of Lu are held in the core, as for a trivalent atom, by pslibrary's PAW files with an added f projector that was set by agreement with VASP.", "Nothing tests how far the two crystals would react in time, or whether this interface could be grown. Other faces, endings or oxygen contents can give very different values."], "caution": "Some of these results are doubtful; see the notes after them.", "substrate": {"formula": "LuS", "space_group": "Fm-3m", "lattice_lengths_A": [5.339, 5.339, 5.339], "face": "(100)", "cells_in_the_ending": 1, "outer_planes_before_relaxing": "LuS, LuS at 2.7 Å", "on_the_relaxed_bare_face": "each element's outermost atom lies at a depth of 0.0 Å for S and 0.4 Å for Lu", "bare_work_function_eV": 2.39}, "film": {"formula": "NbO", "space_group": "Pm-3m", "lattice_lengths_A": [4.208, 4.208, 4.208], "face": "(100)", "cells_in_the_ending": 1, "outer_planes_before_relaxing": "Nb₂O, NbO₂ at 2.1 Å", "on_the_relaxed_bare_face": "each element's outermost atom lies at a depth of 0.0 Å for O and 0.4 Å for Nb", "note": "The lattice lengths are the unstrained crystal's, and the bare levels the strained film's.", "bare_work_function_eV": 3.39}, "fit": "4 cells of NbO(100) on 5 of LuS(100), with [001] along [01-3], in 71.3 Å² and 122 atoms; the film is strained by +0.3% and +0.3% in the plane and −0.1% along its normal", "values": {"work_of_separation_J_per_m2": 1.59, "shortest_distance_across_A": 2.47, "contact_potential_eV": 1.0}, "standard_errors": {}, "definitions": {"work_of_separation_J_per_m2": "The energy to part the interface into two relaxed slabs, with the film still strained.", "shortest_distance_across_A": "The shortest distance between an atom of the substrate and one of the film.", "contact_potential_eV": "The film's work function less the substrate's, on the bare faces that join."}, "search": ["the learned potential PET-MAD, with D3's dispersion, relaxed 32 placings of 2 pairs of endings, and has a work of separation of 1.87 J/m² for this one", "LuS ends, before relaxing and in one cell of its face, in LuS, LuS at 2.7 Å", "NbO ends, before relaxing and in one cell of its face, in Nb₂O, NbO₂ at 2.1 Å"], "other_endings": ["in the same DFT with NbO ending in NbO₂, Nb₂O at 2.1 Å, which ranks 0.06 J/m² behind: contact potential +0.70 eV and work of separation 1.67 J/m², with a bare work function of 3.08 eV for NbO and O–Lu nearest across (its joined cell's furthest atom, of Lu, moved 1.40 Å; less sure, for a rearranged joined cell)"], "bonding": "shortest distance across 2.47 Å (O–Lu, the film's atom first); contacts within 1.17 times their covalent radii and 0.7 Å of both atoms' shortest: O–Lu 2.8 per nm² at 2.47–2.70 Å, Nb–S 9.8 per nm² at 2.55–2.92 Å, Nb–Lu 12.6 per nm² at 2.97–3.35 Å", "structure": {"cell_A": [[3.776, 7.551, 0.0], [-7.551, 3.776, 0.0], [0.0, 0.0, 38.4]], "symbols": "Lu S Lu S Lu S Lu S Lu S Lu S Lu S Lu S Lu S Lu S Lu S Lu S Lu S Lu S Lu S Lu S Lu S Lu S Lu S Lu S Lu S Lu S Lu S Lu S Lu S Nb O O Nb Nb O Nb O O Nb Nb O Nb O O Nb Nb O Nb O O Nb Nb O Nb O O Nb Nb O Nb O O Nb Nb O Nb O O Nb Nb O Nb O O Nb Nb O Nb O O Nb Nb O Nb O O Nb Nb O Nb O O Nb Nb O Nb O O Nb Nb O", "substrate_atoms": 50, "positions_from_the_learned_potential_A": [[-3.77, 3.77, 7.52], [-1.89, 5.66, 7.2], [-1.89, 5.66, 10.02], [-3.78, 3.78, 10.08], [-3.78, 3.78, 12.72], [-1.89, 5.66, 12.72], [-1.9, 5.67, 15.42], [-3.78, 3.78, 15.38], [-3.81, 3.73, 18.06], [-1.97, 5.63, 18.11], [-3.77, 7.55, 7.52], [-1.89, 9.44, 7.2], [-1.89, 9.44, 10.02], [-3.78, 7.55, 10.08], [-3.78, 7.55, 12.72], [-1.89, 9.44, 12.72], [-1.87, 9.42, 15.47], [-3.78, 7.56, 15.38], [-3.77, 7.54, 18.03], [-1.81, 9.39, 18.26], [-3.77, 11.32, 7.52], [-5.66, 5.66, 7.2], [-5.66, 5.66, 10.02], [-0.0, 0.0, 10.08], [0.0, 0.0, 12.72], [-5.66, 5.66, 12.72], [-5.67, 5.68, 15.37], [-3.76, 11.31, 15.4], [-7.47, 3.83, 18.11], [-5.69, 5.76, 17.99], [0.0, 3.77, 7.52], [1.89, 5.66, 7.2], [1.89, 5.66, 10.02], [-0.0, 3.78, 10.08], [0.0, 3.78, 12.72], [1.89, 5.66, 12.72], [1.89, 5.66, 15.46], [-0.01, 3.79, 15.4], [-0.1, 3.8, 18.12], [1.92, 5.67, 18.28], [0.0, 7.55, 7.52], [-1.89, 1.89, 7.2], [-1.89, 1.89, 10.02], [-0.0, 7.55, 10.08], [0.0, 7.55, 12.72], [-1.89, 1.89, 12.72], [-1.89, 1.88, 15.35], [0.0, 7.54, 15.34], [0.07, 7.5, 17.96], [-1.87, 1.84, 17.96], [-0.74, 3.61, 31.07], [-1.68, 1.72, 31.2], [-2.62, 4.55, 31.2], [-2.61, 4.54, 29.18], [-1.68, 1.71, 29.18], [-3.57, 2.66, 29.02], [-0.74, 3.6, 26.92], [-1.68, 1.72, 26.99], [-2.63, 4.55, 26.99], [-2.53, 4.49, 24.86], [-1.64, 1.8, 24.85], [-3.57, 2.65, 24.87], [-0.73, 3.6, 22.8], [-1.67, 1.72, 22.65], [-2.68, 4.45, 22.73], [-2.72, 4.78, 20.63], [-1.81, 1.53, 20.5], [-3.54, 2.77, 20.47], [1.15, 7.39, 31.07], [0.21, 5.49, 31.2], [-0.74, 8.33, 31.2], [-0.73, 8.32, 29.18], [0.2, 5.49, 29.18], [-1.68, 6.44, 29.02], [1.15, 7.38, 26.92], [0.2, 5.49, 26.99], [-0.74, 8.33, 26.99], [-0.82, 8.35, 24.9], [0.15, 5.39, 24.86], [-1.69, 6.43, 24.87], [1.16, 7.41, 22.6], [0.17, 5.52, 22.76], [-0.71, 8.36, 22.79], [-0.84, 8.41, 20.68], [0.33, 5.67, 20.6], [-1.63, 6.5, 20.94], [-4.51, 5.5, 31.07], [-5.46, 3.6, 31.2], [1.15, 2.66, 31.2], [1.16, 2.65, 29.18], [-5.46, 3.6, 29.18], [0.21, 0.77, 29.02], [-4.52, 5.49, 26.92], [-5.46, 3.6, 26.99], [1.14, 2.66, 26.99], [1.05, 2.7, 24.85], [-5.51, 3.51, 24.91], [0.2, 0.78, 24.88], [-4.56, 5.43, 22.64], [-5.47, 3.6, 22.76], [1.11, 2.58, 22.69], [-6.05, 6.3, 20.52], [-5.53, 3.43, 20.64], [0.18, 0.71, 20.41], [-2.62, 9.27, 31.07], [-3.57, 7.38, 31.2], [3.04, 6.44, 31.2], [3.05, 6.43, 29.18], [-3.57, 7.38, 29.18], [2.09, 4.55, 29.02], [-2.63, 9.27, 26.92], [-3.57, 7.38, 26.99], [3.03, 6.44, 26.99], [3.11, 6.4, 24.9], [-3.53, 7.47, 24.95], [2.08, 4.55, 24.87], [-2.62, 9.3, 22.9], [-3.61, 7.36, 22.93], [3.08, 6.52, 22.78], [2.99, 6.31, 20.68], [-3.55, 7.41, 20.95], [2.04, 4.49, 21.0]], "relaxed_positions_A": [[-3.77, 3.77, 7.52], [-1.89, 5.66, 7.2], [-1.89, 5.66, 10.02], [-3.78, 3.78, 10.08], [-3.78, 3.78, 12.72], [-1.89, 5.66, 12.72], [-1.88, 5.68, 15.47], [-3.77, 3.79, 15.38], [-3.83, 3.73, 18.05], [-1.94, 5.64, 18.13], [-3.77, 7.55, 7.52], [-1.89, 9.44, 7.2], [-1.89, 9.44, 10.02], [-3.78, 7.55, 10.08], [-3.78, 7.55, 12.72], [-1.89, 9.44, 12.72], [-1.85, 9.43, 15.56], [-3.77, 7.57, 15.36], [-3.75, 7.54, 17.95], [-1.79, 9.36, 18.32], [-3.77, 11.32, 7.52], [-5.66, 5.66, 7.2], [-5.66, 5.66, 10.02], [-0.0, 0.0, 10.08], [0.0, 0.0, 12.72], [-5.66, 5.66, 12.72], [-5.67, 5.69, 15.42], [-3.75, 11.31, 15.4], [-7.45, 3.86, 18.12], [-5.69, 5.77, 18.01], [0.0, 3.77, 7.52], [1.89, 5.66, 7.2], [1.89, 5.66, 10.02], [-0.0, 3.78, 10.08], [0.0, 3.78, 12.72], [1.89, 5.66, 12.72], [1.89, 5.67, 15.48], [0.0, 3.79, 15.36], [-0.08, 3.81, 18.0], [1.94, 5.65, 18.25], [0.0, 7.55, 7.52], [-1.89, 1.89, 7.2], [-1.89, 1.89, 10.02], [-0.0, 7.55, 10.08], [0.0, 7.55, 12.72], [-1.89, 1.89, 12.72], [-1.88, 1.88, 15.39], [0.01, 7.56, 15.34], [0.14, 7.52, 17.93], [-1.85, 1.88, 17.99], [-0.76, 3.62, 31.03], [-1.71, 1.73, 31.16], [-2.65, 4.56, 31.16], [-2.64, 4.55, 29.14], [-1.71, 1.72, 29.14], [-3.59, 2.67, 28.98], [-0.77, 3.61, 26.88], [-1.71, 1.72, 26.95], [-2.66, 4.56, 26.95], [-2.64, 4.55, 24.83], [-1.7, 1.73, 24.82], [-3.59, 2.67, 24.83], [-0.75, 3.61, 22.69], [-1.7, 1.74, 22.68], [-2.67, 4.51, 22.73], [-2.67, 4.75, 20.6], [-1.75, 1.67, 20.53], [-3.59, 2.77, 20.56], [1.13, 7.39, 31.03], [0.18, 5.5, 31.16], [-0.76, 8.33, 31.16], [-0.75, 8.33, 29.14], [0.18, 5.5, 29.14], [-1.71, 6.44, 28.98], [1.12, 7.39, 26.88], [0.18, 5.5, 26.95], [-0.77, 8.33, 26.95], [-0.74, 8.32, 24.87], [0.17, 5.48, 24.84], [-1.71, 6.44, 24.83], [1.13, 7.42, 22.75], [0.16, 5.52, 22.75], [-0.76, 8.35, 22.79], [-0.79, 8.4, 20.69], [0.26, 5.54, 20.63], [-1.65, 6.53, 20.9], [-4.54, 5.51, 31.03], [-5.48, 3.61, 31.16], [1.13, 2.67, 31.16], [1.14, 2.66, 29.14], [-5.49, 3.61, 29.14], [0.18, 0.78, 28.98], [-4.54, 5.5, 26.88], [-5.48, 3.61, 26.95], [1.12, 2.67, 26.95], [1.11, 2.67, 24.83], [-5.48, 3.62, 24.87], [0.17, 0.79, 24.83], [-4.56, 5.46, 22.76], [-5.5, 3.63, 22.76], [1.1, 2.61, 22.7], [-6.14, 6.33, 20.51], [-5.61, 3.34, 20.59], [0.18, 0.77, 20.49], [-2.65, 9.28, 31.03], [-3.59, 7.39, 31.16], [3.01, 6.45, 31.16], [3.02, 6.44, 29.14], [-3.6, 7.39, 29.14], [2.07, 4.56, 28.98], [-2.66, 9.28, 26.88], [-3.6, 7.39, 26.95], [3.01, 6.45, 26.95], [2.99, 6.45, 24.87], [-3.6, 7.36, 24.91], [2.06, 4.55, 24.83], [-2.66, 9.33, 22.84], [-3.61, 7.4, 22.9], [3.02, 6.48, 22.76], [2.9, 6.38, 20.63], [-3.54, 7.43, 20.92], [2.06, 4.5, 20.94]], "largest_force_eV_per_A": 0.068}, "notes_on_the_results": {"known_limit": "Where our DFT code holds a lanthanide's 4f shell in the core, it uses pslibrary's PAW files with an added f projector. That projector was set by agreement with VASP, so a repeat in VASP isn't wholly independent. "}, "run_times": ["structure search with the learned potential PET-MAD and D3 (122 atoms): 252 s on 16 vCPUs (AMD EPYC).", "r²SCAN+rVV10 relaxation of a slab in our DFT code, 3 runs (50 to 122 atoms): 111 to 2,212 s each on 16 vCPUs (AMD EPYC).", "r²SCAN+rVV10 single point of a slab in our DFT code, 3 runs (50 to 122 atoms): 83 to 1,018 s each on 16 vCPUs (AMD EPYC, Intel Xeon).", "r²SCAN+rVV10 relaxation of a slab in our DFT code, 2 runs (72 atoms): 88 to 148 s each on 16 vCPUs (AMD EPYC).", "r²SCAN+rVV10 single point of a slab in our DFT code, 2 runs (72 atoms): 39 to 61 s each on 16 vCPUs (AMD EPYC)."]}